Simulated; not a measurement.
{"formula": "Cu2ZnO4", "space_group": "I4_1/a", "property": "Bader charges", "method": {"name": "r²SCAN, with Bader's analysis of the density", "program": "our DFT code", "known_error": "In our tests on over 100 crystals, our DFT code's and VASP's mean charges of an element differed by 0.01 e in the median, and by about 0.3 e at most, in perchlorates, where our DFT code's match a calculation with all the electrons."}, "notes": ["A Bader charge is not an oxidation state: in a salt it's usually smaller, and in an alloy it also counts how the atoms share the space.", "Our own script averages the atoms' charges, and gives any maximum of the density on a bond between two like atoms of a non-metal or metalloid to those atoms.", "The remaining notes are on the crystal's structure and ground state.", "The gap of an oxide of Zn, Cd, In or tetravalent Sn in r²SCAN is often half the real one."], "values": {"mean_charges_e": {"Cu": 1.35, "Zn": 1.39, "O": -1.02}, "mean_basin_volumes_Å3": {"Cu": 8.0, "Zn": 10.4, "O": 11.2}}, "structure": {"origin_choice": 2, "cell": {"a": 5.924, "c": 8.123}, "sites": [["Cu", "8c", 0, 0, 0], ["Zn", "4b", 0, 0.25, 0.625], ["O", "16f", 0.0654, 0.0016, 0.2213]], "relaxed_in": "r²SCAN", "starting_structure": "a calculated one from the Materials Project"}, "ground_state": {"method": "r²SCAN", "program": "our DFT code", "energy_above_hull_meV_per_atom": 79, "magnetic_order": "none"}, "notes_on_the_results": {"notes": ["The remaining notes are on the crystal's structure and ground state.", "The crystal lies 79 meV per atom above another structure of this formula, one from the Materials Project in space group Fd-3m."]}, "run_times": {"this_property": ["Our DFT code, r²SCAN single point with Bader charges (14 atoms, 7×7×7 k-mesh): 26 s on 4 vCPUs (AMD EPYC)."]}}